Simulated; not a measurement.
{"formula": "Rb3Cu2NiCl9", "space_group": "P-3m1", "property": "Bader charges", "method": {"name": "r²SCAN+U (U = 3 eV on Cu and 2.4 eV on Ni), with Bader's analysis of the density", "program": "our DFT code", "known_error": "In our tests on over 100 crystals, our DFT code's and VASP's mean charges of an element differed by 0.01 e in the median, and by about 0.3 e at most, in perchlorates, where our DFT code's match a calculation with all the electrons."}, "notes": ["A Bader charge is not an oxidation state: in a salt it's usually smaller, and in an alloy it also counts how the atoms share the space.", "Our own script averages the atoms' charges, and gives any maximum of the density on a bond between two like atoms of a non-metal or metalloid to those atoms.", "Electrons between the atoms, as in an electride, count as an atom's unless the density has a maximum there.", "The remaining notes are on the crystal's structure and ground state.", "r²SCAN+U can choose the wrong magnetic order, or give one to a crystal that really has none."], "caution": "The crystal's structure or ground state is in some doubt; see the notes after the results.", "structure": {"cell": {"a": 6.885, "c": 8.418}, "sites": [["Rb", "1a", 0, 0, 0], ["Rb", "2d", "1/3", "2/3", 0.3336], ["Cu", "2d", "1/3", "2/3", 0.8356], ["Ni", "1b", 0, 0, 0.5], ["Cl", "3e", 0.5, 0, 0], ["Cl", "6i", 0.1652, 0.8348, 0.6652]], "relaxed_in": "r²SCAN+U (U = 3 eV on Cu and 2.4 eV on Ni)", "starting_structure": "a calculated one from the Alexandria database"}, "values": {"mean_charges_e": {"Rb": 0.87, "Cu": 0.95, "Ni": 1.18, "Cl": -0.63}, "mean_basin_volumes_Å3": {"Rb": 25.4, "Cu": 10.7, "Ni": 10.2, "Cl": 26.4}}, "ground_state": {"method": "r²SCAN+U", "program": "our DFT code", "energy_above_hull_meV_per_atom": 61, "magnetic_order": "ferrimagnetic"}, "notes_on_the_results": {"notes": ["The remaining notes are on the crystal's structure and ground state.", "The ground state's Fermi level lies about 1.0 eV below a gap of about 1.2 eV, with 2 holes between them for every 15 atoms.", "The crystal comes out as a metal with its U, which suits insulators: a U favours moments, and an order of charges or orbitals that would open a gap can be missed."]}, "run_times": {"this_property": ["Our DFT code, r²SCAN+U single point with Bader charges (15 atoms, 392 k-points, spin-polarised): 29 s on 16 vCPUs (Intel Xeon)."]}}